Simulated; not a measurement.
{"formula": "Ta2Cr3Si", "space_group": "R-3m", "property": "electric field gradients and quadrupole couplings", "method": {"name": "r²SCAN", "program": "dft", "known_error": "In our tests on 74 crystals, 83 quadrupole couplings of various elements lay typically 10% from the measured ones, and within 25% four times in five, though small ones can be far off."}, "notes": ["The gradients are for atoms at rest. Vzz is the tensor's principal value of largest size. A coupling is the size of eQVzz/h, for the isotope's tabulated quadrupole moment Q (Stone, IAEA, INDC(NDS)-0833, 2021).", "Spin–orbit coupling is left out, which can move the gradients at and beside Ta. In our tests it moved some heavy elements' by next to nothing, and Bi's in Bi₂Se₃ by over half.", "The remaining notes are on the crystal's structure and ground state.", "r²SCAN puts the magnetic metals Cr, Fe and Co too low in energy beside many of their compounds, so one that has been made can seem unstable, most of all where that element is among its competing phases."], "caution": "Some of these results are doubtful; see the notes after them.", "values": {"sites": {"Ta": {"Vzz_1e21_V_per_m2": -8.54, "asymmetry": 0.0, "isotope": "181Ta", "quadrupole_coupling_size_MHz": 654, "highest_NQR_line_MHz": 140}, "Cr": {"Vzz_1e21_V_per_m2": 5.31, "asymmetry": 0.86, "Vzz_axis": "at 83° to its shortest bond (to Cr)", "isotope": "53Cr", "quadrupole_coupling_size_MHz": 19.3, "highest_NQR_line_MHz": 10.8}, "Si": {"Vzz_1e21_V_per_m2": -3.74, "asymmetry": 0.0}}}, "structure": {"cell": {"a": 4.819, "c": 12.162}, "sites": [["Ta", "6c", 0, 0, 0.3768], ["Cr", "9d", 0.5, 0, 0.5], ["Si", "3a", 0, 0, 0]], "relaxed_in": "r²SCAN", "starting_structure": "a calculated one from the Alexandria database"}, "ground_state": {"method": "r²SCAN", "program": "dft", "energy_above_hull_meV_per_atom": 41, "magnetic_order": "none"}, "notes_on_the_results": {"notes": ["By Löwdin's projections, Cr's d orbitals hold 5.24 electrons, and dxy + dx²−y² − (dxz + dyz)/2 − dz² is +0.11, with z along the axis of Vzz. These counts move charge from anions to cations, so they compare only between sites with like neighbours, and to about 0.03 electron. A positive imbalance makes Vzz more positive, but uneven p orbitals, which aren't counted, often outweigh it.", "At Ta and Si, a coarser mesh of k-points may change the gradient by up to a quarter, or by 0.04 × 10²¹ V/m² where it is small.", "Where the asymmetry is near 1, Vzz's sign and axis say little.", "The remaining notes are on the crystal's structure and ground state.", "Another structure of this formula, one from the Materials Project in space group P6_3/mmc, lies 19 meV per atom below the crystal."]}, "run_times": {"this_property": ["r²SCAN single point with electric field gradients (6 atoms, 17×17×17 k-mesh): 17 s on 16 vCPUs (AMD EPYC).", "r²SCAN single point with electric field gradients (6 atoms, 13×13×13 k-mesh): 23 s on 4 vCPUs (AMD EPYC).", "r²SCAN single point (6 atoms, 10×10×10 k-mesh): 13 s on 4 vCPUs (AMD EPYC).", "Together these used 6.9 vCPU-minutes."]}}